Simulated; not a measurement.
{"property": "hyperfine couplings of a paramagnetic defect, as ESR and ENDOR would see them", "host": "α-quartz SiO₂", "formula": "SiO2", "defect": "C on a site of Si next to N on a site of O", "symbol": "C_Si–N_O", "charge": 0, "spin_S": "1/2", "method": "Every coupling is calculated by DFT, and not measured, in the plane-wave PAW program VASP 6.6.1 (a patched build), with the tensors as in Szász, Hornos, Marsman and Gali (Phys. Rev. B 88, 075202). Each is under its method's name: the screened hybrid HSE06; DD-PBE0, an unscreened hybrid with a share of 1/ε∞ = 0.417 of exact exchange (with ε∞ from r²SCAN in our DFT code); the meta-GGA r²SCAN; or the GGA PBEsol. With less exact exchange a trapped carrier tends to spread further. The cell has 144 sites, on r²SCAN's lattice from our DFT code, with the Γ point alone, a cutoff of 400 eV and the PAW files C, N, O and Si_GW. The starting structure and the spin came from an earlier search over sites, shapes and spins, in r²SCAN and HSE06 in our DFT code. HSE06 relaxed it at that spin, aiming at forces under 0.05 eV/Å. Each method was then made self-consistent at that one structure and spin, from HSE06's orbitals. The contact term includes VASP's perturbative term for the core's polarisation at C, N and O, which VASP finds with a GGA's potential in every method. It leaves out the frozen core's polarisation at Si. The calculation is scalar-relativistic, with no spin–orbit coupling, and so has no g shift and no orbital term. It has no vibrations either. Nuclear spins, moments and abundances are from EasySpin's table, after Stone (IAEA INDC(NDS)-0658 and 0650).", "lab_check": "For nuclei other than transition-metal guests' own, the method passed its check against 73 measured couplings of 45 centres: HSE06's median error in a coupling's size was 7%, with 65 within 30%. DD-PBE0's was 7%, r²SCAN's 10% and PBEsol's 19%. HSE06's median error in 16 measured quadrupole couplings' sizes was 8%, and 58 of 71 centres had the point group of their source's model. Signs weren't checked, and many of the measured values were read from abstracts or from others' tables. Another 8 measured centres have no finished calculation.", "known_error": "In tests in HSE06 on a few centres, the largest coupling of the atom with the most spin changed by up to 7% in a cell twice as large (5 centres, in SiC, AlN, Si₃N₄ and HfO₂), by up to 3% with a higher cutoff and finer grids (9 centres), and by under 1% when relaxed further (10). In the first two of those tests, weaker couplings changed by up to 11% and 6%. All of those were at the Γ point. For five more centres in smaller cells of InGaZnO₄, In₂O₃ and ZnO, three of them at a mean-value point, the higher cutoff and finer grids changed none by over 4%. In narrower gaps the spin reaches further, and the errors are larger: for Se⁺ in Si, in PBEsol, 512 sites on a mesh changed the nearest Si's coupling by about 20%, and a weaker one by over a factor of two. Each PAW file was tested on a few small radicals or free ions, against all-electron X2C in PySCF in the same functional, with the coupling's operator by our own code. Each isotope below has VASP's error in a for the worst test with s-like spin, and for the worst with pure p or d spin, whose a comes from polarisation alone, where there was such a test. Those errors are percentages of the all-electron HSE06 value, and a positive one lies on the side away from zero. With p or d spin, much of r²SCAN's and PBEsol's difference from HSE06 in a is this error in the core's treatment, so b and the atoms' spins compare the functionals more fairly. The field gradients weren't tested in that way. Quadrupole couplings of B, Zn, Ga, Ge and In may be somewhat off. Searching 61 defects again, with three times the random moves, found a lower state at 7 of their 183 stable charges (4%).", "definitions": "Couplings are for H = S·A·I, with the state's whole spin S, and include the sign of the isotope's magnetic moment. The isotropic part a is the contact term. The axial part b is half of the dipolar principal value of largest size, so an axial tensor has a + 2b along its axis and a − b across it. At g = 2, 28.0 MHz splits a line by 1 mT. Vzz is the electric field gradient's principal value of largest size, and η is |Vxx − Vyy|/|Vzz|. In the methods other than HSE06, b and Vzz are from the principal values whose axes lie nearest to HSE06's. An atom's spin is the net spin, in electrons, of all the space that is nearer to it than to any other atom, so a vacancy's is shared among its neighbours. The parts by angular momentum are those within its PAW sphere, which misses much of a diffuse orbital and can take in some of a neighbour's. Places are in Å from the defect's middle. They and the axes are in the Cartesian frame of the primitive cell below. A small v is a vacancy.", "structure_in_HSE06": {"in_words": "One C lies on a 4-fold site of Si, with 3 O at 1.39 Å and 1 N at 1.43 Å. One N lies on a 2-fold site of O, with 1 C at 1.43 Å, 1 Si at 1.74 Å and 1 O at 2.26 Å. Those two atoms are 1.43 Å apart.", "atoms_as_element_x_y_z_spin": ["C 0.03 0.47 0.54 -0.01", "N -0.03 -0.47 -0.54 0.86", "O 1.30 0.69 1.05 0.01", "O -0.41 1.71 0.08 0.03", "O -0.79 -0.03 1.55 0.05", "Si 1.05 -1.68 -1.18 0.01"]}, "spin_on_all_atoms_by_element": {"HSE06": {"C": -0.01, "N": 0.86, "O": 0.13, "Si": 0.01}, "DD-PBE0": {"C": -0.01, "N": 0.89, "O": 0.11, "Si": 0.01}, "r²SCAN": {"C": -0.01, "N": 0.85, "O": 0.16, "Si": 0.01}, "PBEsol": {"C": -0.01, "N": 0.79, "O": 0.2, "Si": 0.01}}, "isotopes": {"¹⁴N": {"I": "1", "γ/2π_MHz/T": 3.078, "Q_barn": 0.02044, "natural_abundance_percent": 99.632, "tests_on_radicals": {"with s-like spin": {"all_electron_a_in_HSE06_MHz": 127, "VASP's_error_percent": {"HSE06": 2, "r²SCAN": 13, "PBEsol": 5}}, "with pure p spin": {"all_electron_a_in_HSE06_MHz": 26.2, "VASP's_error_percent": {"HSE06": 6, "r²SCAN": 67, "PBEsol": 22}}, "VASP's_error_in_b_in_HSE06_percent": 3}}, "¹³C": {"I": "1/2", "γ/2π_MHz/T": 10.708, "natural_abundance_percent": 1.07, "tests_on_radicals": {"with s-like spin": {"all_electron_a_in_HSE06_MHz": 288, "VASP's_error_percent": {"HSE06": 1, "r²SCAN": 9, "PBEsol": 5}}, "with pure p spin": {"all_electron_a_in_HSE06_MHz": 83.2, "VASP's_error_percent": {"HSE06": 5, "r²SCAN": 40, "PBEsol": 19}}, "VASP's_error_in_b_in_HSE06_percent": 3}}, "¹⁷O": {"I": "5/2", "γ/2π_MHz/T": -5.774, "Q_barn": -0.0256, "natural_abundance_percent": 0.038, "tests_on_radicals": {"with s-like spin": {"all_electron_a_in_HSE06_MHz": -275, "VASP's_error_percent": {"HSE06": 3, "r²SCAN": 15, "PBEsol": 6}}, "with pure p spin": {"all_electron_a_in_HSE06_MHz": -58.8, "VASP's_error_percent": {"HSE06": 5, "r²SCAN": 69, "PBEsol": 19}}, "VASP's_error_in_b_in_HSE06_percent": 2}}, "²⁹Si": {"I": "1/2", "γ/2π_MHz/T": -8.465, "natural_abundance_percent": 4.6832, "tests_on_radicals": {"with s-like spin": {"all_electron_a_in_HSE06_MHz": -416, "VASP's_error_percent": {"HSE06": 1, "r²SCAN": -5, "PBEsol": 2}}, "with pure p spin": {"all_electron_a_in_HSE06_MHz": -145, "VASP's_error_percent": {"HSE06": 3, "r²SCAN": -15, "PBEsol": 8}}, "VASP's_error_in_b_in_HSE06_percent": -1}}}, "about_the_shells": "No symmetry was imposed on the runs. The approximate point group has those of the crystal's operations that keep the nearby atoms within 0.07 Å (0.2 Å in a flexible network, if its bonds match), and the main spins and their couplings within 15%, in HSE06 or on a mesh if one was run. Spins and tensors are averaged over it, since the supercell and its k-point often have less symmetry than the defect. Where they split like nuclei by more than that, the group found is too low. A shell is the nuclei of one element that lie about as far from the defect's middle and whose principal values match within about 5% of the largest, by symmetry or by chance. Its values are their mean, and its place, neighbours and axis are those of one of them. Only the defect's own atoms, those with the most spin and the most strongly coupled are given, and none that lies nearly as close to the defect's image in the next cell. The values are for one frozen structure, whose spin can be gathered on fewer atoms than ESR finds. A real centre that hops or tunnels between like distortions shows their average, and one on another of the host's sites may differ.", "approximate_point_group": "C1", "shells": [{"nucleus": "¹⁴N", "count": 1, "role": "the defect's own and the one with the most spin in HSE06", "place_Å": "-0.03 -0.47 -0.54", "neighbours": "1 C at 1.43 Å and 1 Si at 1.74 Å", "spin_on_each_atom": {"HSE06": 0.861, "DD-PBE0": 0.887, "r²SCAN": 0.846, "PBEsol": 0.785}, "spin_in_its_sphere_in_HSE06": {"s": 0.022, "p": 0.558}, "isotropic_a_MHz": {"HSE06": 31.8, "DD-PBE0": 37.2, "r²SCAN": 57.4, "PBEsol": 22.1}, "core's_part_of_a_in_HSE06_MHz": -40.8, "axial_b_MHz": {"HSE06": 41.5, "DD-PBE0": 42.3, "r²SCAN": 41.4, "PBEsol": 37.7}, "principal_values_in_HSE06_MHz": [115, -10.1, -9.43], "axis_of_b_in_HSE06": "0.47 0.66 -0.59", "quadrupole_coupling_eQVzz/h_MHz": {"HSE06": -5.73, "DD-PBE0": -5.85, "r²SCAN": -5.63, "PBEsol": -5.28}, "η_in_HSE06": 0.61}, {"nucleus": "¹³C", "count": 1, "role": "the defect's own", "place_Å": "0.03 0.47 0.54", "from_the_nearest_atom_with_the_most_spin_Å": 1.43, "neighbours": "3 O at 1.39 Å and 1 N at 1.43 Å", "spin_on_each_atom": {"HSE06": -0.007, "DD-PBE0": -0.009, "r²SCAN": -0.011, "PBEsol": -0.005}, "spin_in_its_sphere_in_HSE06": {"s": -0.004, "p": -0.017}, "isotropic_a_MHz": {"HSE06": -29.2, "DD-PBE0": -33.1, "r²SCAN": -29.6, "PBEsol": -25.0}, "core's_part_of_a_in_HSE06_MHz": 3.24, "axial_b_MHz": {"HSE06": 2.16, "DD-PBE0": 2.12, "r²SCAN": 2.0, "PBEsol": 1.97}, "principal_values_in_HSE06_MHz": [-32.0, -30.7, -24.9], "axis_of_b_in_HSE06": "0.03 0.64 0.77"}, {"nucleus": "¹⁷O", "count": 1, "place_Å": "-0.79 -0.03 1.55", "from_the_nearest_atom_with_the_most_spin_Å": 2.26, "neighbours": "1 C at 1.39 Å and 1 Si at 1.64 Å", "spin_on_each_atom": {"HSE06": 0.052, "DD-PBE0": 0.045, "r²SCAN": 0.06, "PBEsol": 0.076}, "spin_in_its_sphere_in_HSE06": {"s": 0.004, "p": 0.044}, "isotropic_a_MHz": {"HSE06": -31.0, "DD-PBE0": -33.0, "r²SCAN": -32.7, "PBEsol": -26.7}, "core's_part_of_a_in_HSE06_MHz": 7.22, "axial_b_MHz": {"HSE06": -9.83, "DD-PBE0": -8.57, "r²SCAN": -11.1, "PBEsol": -13.2}, "principal_values_in_HSE06_MHz": [-50.7, -21.3, -21.1], "axis_of_b_in_HSE06": "-0.10 0.51 0.85", "quadrupole_coupling_eQVzz/h_MHz": {"HSE06": -10.3, "DD-PBE0": -10.6, "r²SCAN": -10.0, "PBEsol": -9.54}, "η_in_HSE06": 0.17}, {"nucleus": "²⁹Si", "count": 1, "place_Å": "1.05 -1.68 -1.18", "from_the_nearest_atom_with_the_most_spin_Å": 1.74, "neighbours": "3 O at 1.61 to 1.62 Å and 1 N at 1.74 Å", "spin_on_each_atom": {"HSE06": 0.01, "DD-PBE0": 0.009, "r²SCAN": 0.006, "PBEsol": 0.011}, "spin_in_its_sphere_in_HSE06": {"s": -0.005, "p": -0.006, "d": 0.007}, "isotropic_a_MHz": {"HSE06": 40.2, "DD-PBE0": 44.5, "r²SCAN": 42.1, "PBEsol": 34.6}, "axial_b_MHz": {"HSE06": -0.98, "DD-PBE0": -1.07, "r²SCAN": -0.99, "PBEsol": -0.95}, "principal_values_in_HSE06_MHz": [41.8, 40.6, 38.2], "axis_of_b_in_HSE06": "0.36 0.78 -0.51"}, {"nucleus": "¹⁷O", "count": 1, "place_Å": "-0.41 1.71 0.08", "from_the_nearest_atom_with_the_most_spin_Å": 2.29, "neighbours": "1 C at 1.39 Å and 1 Si at 1.64 Å", "spin_on_each_atom": {"HSE06": 0.032, "DD-PBE0": 0.027, "r²SCAN": 0.037, "PBEsol": 0.046}, "spin_in_its_sphere_in_HSE06": {"s": 0.001, "p": 0.029}, "isotropic_a_MHz": {"HSE06": -2.71, "DD-PBE0": -4.4, "r²SCAN": -3.23, "PBEsol": -0.16}, "core's_part_of_a_in_HSE06_MHz": 5.0, "axial_b_MHz": {"HSE06": -6.54, "DD-PBE0": -5.73, "r²SCAN": -7.44, "PBEsol": -8.53}, "principal_values_in_HSE06_MHz": [-15.8, 4.11, 3.55], "axis_of_b_in_HSE06": "-0.44 0.68 0.59", "quadrupole_coupling_eQVzz/h_MHz": {"HSE06": -10.3, "DD-PBE0": -10.5, "r²SCAN": -10.1, "PBEsol": -9.7}, "η_in_HSE06": 0.2}, {"nucleus": "¹⁷O", "count": 1, "place_Å": "1.99 -1.02 -2.31", "from_the_nearest_atom_with_the_most_spin_Å": 2.74, "neighbours": "2 Si at 1.61 Å", "spin_on_each_atom": {"HSE06": 0.027, "DD-PBE0": 0.023, "r²SCAN": 0.031, "PBEsol": 0.038}, "spin_in_its_sphere_in_HSE06": {"s": 0.001, "p": 0.023}, "isotropic_a_MHz": {"HSE06": -3.41, "DD-PBE0": -4.44, "r²SCAN": -4.55, "PBEsol": -1.53}, "core's_part_of_a_in_HSE06_MHz": 3.97, "axial_b_MHz": {"HSE06": -5.12, "DD-PBE0": -4.52, "r²SCAN": -5.97, "PBEsol": -6.61}, "principal_values_in_HSE06_MHz": [-13.6, 1.73, 1.68], "axis_of_b_in_HSE06": "0.68 -0.53 -0.50", "quadrupole_coupling_eQVzz/h_MHz": {"HSE06": -5.46, "DD-PBE0": -5.58, "r²SCAN": -5.17, "PBEsol": -5.1}, "η_in_HSE06": 0.29}, {"nucleus": "²⁹Si", "count": 1, "place_Å": "-2.26 0.25 2.23", "from_the_nearest_atom_with_the_most_spin_Å": 3.62, "neighbours": "4 O at 1.61 to 1.64 Å", "spin_on_each_atom": {"HSE06": 0.002, "DD-PBE0": 0.002, "r²SCAN": 0.002, "PBEsol": 0.003}, "spin_in_its_sphere_in_HSE06": {"p": 0.001, "d": 0.001}, "isotropic_a_MHz": {"HSE06": -2.67, "DD-PBE0": -2.75, "r²SCAN": -2.2, "PBEsol": -1.74}, "axial_b_MHz": {"HSE06": -0.72, "DD-PBE0": -0.68, "r²SCAN": -0.74, "PBEsol": -0.77}, "principal_values_in_HSE06_MHz": [-4.11, -2.1, -1.79], "axis_of_b_in_HSE06": "0.97 -0.03 -0.25"}, {"nucleus": "¹⁷O", "count": 1, "place_Å": "0.15 -2.81 -1.90", "from_the_nearest_atom_with_the_most_spin_Å": 2.71, "neighbours": "2 Si at 1.62 Å", "spin_on_each_atom": {"HSE06": 0.004, "DD-PBE0": 0.003, "r²SCAN": 0.005, "PBEsol": 0.007}, "spin_in_its_sphere_in_HSE06": {"p": 0.003}, "isotropic_a_MHz": {"HSE06": -2.02, "DD-PBE0": -1.62, "r²SCAN": -2.19, "PBEsol": -2.64}, "core's_part_of_a_in_HSE06_MHz": 0.51, "axial_b_MHz": {"HSE06": -1.01, "DD-PBE0": -0.9, "r²SCAN": -1.2, "PBEsol": -1.32}, "principal_values_in_HSE06_MHz": [-4.05, -1.24, -0.78], "axis_of_b_in_HSE06": "-0.43 0.31 0.85", "quadrupole_coupling_eQVzz/h_MHz": {"HSE06": -5.74, "DD-PBE0": -5.84, "r²SCAN": -5.48, "PBEsol": -5.42}, "η_in_HSE06": 0.19}], "agreement_between_methods": {"about": "Each is against HSE06. The overlap is 1 − Σ|s − s′|/Σ(|s| + |s′|) over all atoms, and is 1 where their spins are the same. The counts and the mean are over the shells above that have a principal value of 5 MHz or more in HSE06, and the mean is of the changes' sizes, in the principal value whose axis lies nearest to that of HSE06's largest.", "DD-PBE0": {"overlap_of_the_atoms'_spins": 0.97, "shells_with_the_same_sign_of_a": "6 of 6", "same_strongest_shell": true, "mean_change_in_the_largest_principal_value_percent": 5}, "r²SCAN": {"overlap_of_the_atoms'_spins": 0.98, "shells_with_the_same_sign_of_a": "6 of 6", "same_strongest_shell": true, "mean_change_in_the_largest_principal_value_percent": 12}, "PBEsol": {"overlap_of_the_atoms'_spins": 0.93, "shells_with_the_same_sign_of_a": "6 of 6", "same_strongest_shell": true, "mean_change_in_the_largest_principal_value_percent": 10}}, "host_crystal": {"space_group": "P3_221", "primitive_cell_Å": ["4.9192 0.0000 0.0000", "-2.4596 4.2602 0.0000", "0.0000 0.0000 5.4160"], "supercell_matrix": [[-2, 1, 0], [-2, -3, 0], [2, 1, 2]], "nearest_image_Å": 13}, "run_times": ["a rough start in PBEsol or PBEsol+U, an HSE06 relaxation, and the couplings in HSE06 and then in the three other methods, in VASP (144 atoms): 3,773 s on 16 vCPUs (AMD EPYC)."]}